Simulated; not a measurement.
{"formula": "Y2MgZn6", "space_group": "P-3m1", "property": "orbital make-up of the electronic states", "method": {"name": "r²SCAN, with Löwdin's projections of the states", "program": "our DFT code", "known_error": "In our tests on 61 crystals, our DFT code and VASP agreed within 0.05 eV on a centre and 1 point on a share nine times in ten, but another choice of orbitals often changes a share by 10 to 60% of itself, and typically moves a centre by 0.1 eV, or by 0.3 for an early metal's d and 0.7 for a metal's p."}, "notes": ["Our DFT code projects the states on free atoms' orbitals, made orthogonal by Löwdin's method, and our own script averages over energy, so counts and shares are approximate.", "A shell's centre is the mean energy of the middle 80% of its filled states, over all its element's atoms, and its marks are the means around their 10% and 90% points. Its count includes its share of the bonds, so a formally empty shell has one too.", "In our tests against measurement (in arXiv:1505.05245 and arXiv:2007.11150), r²SCAN put the d states of Zn and Cd 1.6 to 3.2 eV too high.", "Energies are from the Fermi level, and states are counted down to −17 eV. A shell may have gaps between its marks, so its centre is a mean and needn't be a level. Weight in a distant band can pull a mark far out, and the centre too.", "Densities of states are of both spins, and are converged to about 5%, except beside narrow peaks and in dips. Those at the Fermi level are averaged over about 0.1 eV, so beside a steep edge they take in its tail.", "The d shell of Y is wide enough to take in part of the neighbours' states, so its weight in the filled states and at the Fermi level can be too high."], "caution": "Some of these results are doubtful; see the notes after them.", "structure": {"cell": {"a": 5.762, "c": 5.843}, "sites": [["Y", "2d", "1/3", "2/3", 0.1478], ["Mg", "1a", 0, 0, 0], ["Zn", "6i", 0.1816, 0.8184, 0.6543]], "relaxed_in": "r²SCAN", "starting_structure": "a calculated one from the Alexandria database"}, "values": {"filled_shells": {"Y 4d": {"electrons_per_atom": 2.7, "centre_eV": -1.8, "lower_mark_eV": -5.6, "upper_mark_eV": -0.2}, "Zn 3d": {"electrons_per_atom": 10.0, "centre_eV": -7.44, "lower_mark_eV": -7.9, "upper_mark_eV": -7.0}}, "states_at_the_fermi_level_per_eV_per_atom": 0.66, "mean_states_per_eV_per_atom_in_ranges_from_the_fermi_level": {"−1.5 to 0 eV": 0.48, "−0.3 to 0 eV": 0.59, "0 to 0.3 eV": 0.66, "0 to 1.5 eV": 0.43}, "shares_at_the_fermi_level_percent": {"Y 4d": 52, "Zn 3d": 1, "the rest": 47}, "states_at_the_fermi_level_per_eV_per_atom_of_its_element": {"Y 4d": 1.53, "Zn 3d": 0.011}}, "ground_state": {"method": "r²SCAN", "program": "our DFT code", "energy_above_hull_meV_per_atom": 79, "magnetic_order": "none"}, "notes_on_the_results": {"notes": ["Within 1.5 eV of the Fermi level the density of states, per eV and atom and averaged over about 0.1 eV, is highest (0.69) at +0.05 eV. It stays above half of that from −1.33 to +0.83 eV. Within 1.5 eV of the Fermi level it is lowest (0.12) at the upper end of that range.", "The rest of the states lies in shells that aren't named, such as most elements' outer s, or in no orbital, as between the atoms. At the Fermi level it is so large that the named shells are a poor description. Most metals' empty p shells aren't projected on, so their neighbours' counts and shares take in part of that weight."]}, "run_times": {"this_property": ["Our DFT code, r²SCAN single point with density of states (9 atoms, 294 k-points, 1,859-point k-mesh for the density of states): 14 s on 16 vCPUs (AMD EPYC)."]}}